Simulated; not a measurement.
{"formula": "SrIn(PO4)2", "space_group": "C2/m", "property": "magnetic moments under pressure", "method": {"name": "r²SCAN, from cells of slightly less and more volume with the shape and atoms relaxed, at 0 K", "program": "dft", "known_error": "In our tests of r²SCAN on three strongly magnetic metals, the net moment's fall with pressure was within 12% of the measured one in two of them, but three times too small in YFe₂, and in 29 crystals whose d ln m/d ln V was 1 or more, another meta-GGA found no magnetic order in half, and typically differed by a factor of two in the rest."}, "notes": ["The remaining notes are on the crystal's structure and ground state.", "r²SCAN can give a metal moments that are too large, or that the real one lacks, and can choose the wrong order."], "caution": "The crystal's structure or ground state is in some doubt; see the notes after the results.", "values": {"log_moment_slope_with_log_volume": 0.12, "hydrostatic_bulk_modulus_GPa": 53.2}, "structure": {"cell": {"a": 8.178, "b": 5.336, "c": 7.594, "beta": 92.59}, "sites": [["Sr", "2a", 0, 0, 0], ["In", "2c", 0, 0, 0.5], ["P", "4i", 0.3716, 0, 0.7227], ["O", "4i", 0.2549, 0, 0.5586], ["O", "4i", 0.2928, 0, 0.901], ["O", "8j", 0.0216, 0.262, 0.2858]], "relaxed_in": "r²SCAN", "starting_structure": "a calculated one from the Alexandria database"}, "ground_state": {"method": "r²SCAN", "program": "dft", "energy_above_hull_meV_per_atom": 101, "magnetic_order": "ferromagnetic", "kind_of_order_is_decided_in_this_method": false}, "notes_on_the_results": {"notes": ["With 2% less and more volume (steps of 0.02 in ln V), and the shape and atoms relaxed, in the same magnetic order, the pressure changes by +1.09 and −1.04 GPa, which is a bulk modulus of 53.2 GPa. Each 1% of volume changes a by 0.63%, b by 0.15% and c by 0.21%, and the angles too.", "The integral of the spin density's size, which is 0.10 μB per atom, changes by −0.24% when squeezed and by +0.25% when stretched, so d ln m/d ln V is 0.12. The net moment doesn't change.", "The remaining notes are on the crystal's structure and ground state.", "The magnetic order is undecided, since a rougher run with opposed spins, which are slight within the atomic spheres, ended near or below parallel spins and wasn't followed up.", "The ground state's Fermi level lies about 0.4 eV below a gap of about 4.7 eV, with 1 hole between them for every 12 atoms. The crystal's carriers and moments are those of holes in its anions' p bands. A functional without exact exchange spreads such holes too far, and so can a hybrid on the same symmetric structure. A real crystal would probably trap them, on single anions or in bonds between two, and not be a magnetic metal."]}, "run_times": {"this_property": ["r²SCAN relaxation in a fixed cell, 7 runs (12 atoms, 576 k-points, spin-polarised): from 28 s (2 steps) to 60 s (7 steps) on 16 vCPUs (AMD EPYC), summing to 5.3 min."]}}